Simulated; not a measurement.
{"formula": "Na3Sr3BiSb2", "space_group": "P-62m", "property": "effective masses", "method": {"name": "r²SCAN+rVV10 without spin–orbit coupling or phonons, as the bare bands' conductivity masses, averaged over each edge's carriers at 300 K", "program": "The DFT code and BoltzTraP2 26.3.1", "known_error": "Without spin–orbit coupling, masses in compounds of Tl, Pb, Bi, Po or At can be far off, and in our tests on two lead chalcogenides were about four times the measured ones or more."}, "notes": ["A carrier's mass is the harmonic mean over directions.", "The distance to the next band is the least at one k-point, among the states within 0.1 eV of the edge.", "Spin–orbit coupling on its heavy atoms can change the masses markedly.", "The remaining notes are on the crystal's structure and ground state.", "Without spin–orbit coupling, the gap in r²SCAN+rVV10 of a compound of Pb, Bi or Po can be far wider than the real one, as it is in PbTe and Bi₂Te₃.", "With spin–orbit coupling a gap in r²SCAN+rVV10 is usually too narrow, so it needn't be nearer the real one than the gap without."], "values": {"electron_mass_mₑ": 0.21, "electron_masses_by_direction_mₑ": {"in the ab plane": 0.36, "along c": 0.12}, "electron_density_of_states_mass_mₑ": 0.21, "effective_density_of_conduction_states_at_300_K_per_cm3": 2.4e+18, "conduction_bottom_at": "Γ", "distance_to_the_next_conduction_band_eV": 0.19, "hole_mass_mₑ": 0.51, "hole_masses_by_direction_mₑ": {"in the ab plane": 1.9, "along c": 0.21}, "hole_density_of_states_mass_mₑ": 0.76, "effective_density_of_valence_states_at_300_K_per_cm3": 1.7e+19, "valence_top_at": "Γ", "distance_to_the_next_valence_band_eV": 0.14}, "structure": {"cell": {"a": 8.245, "c": 4.875}, "sites": [["Na", "3f", 0.2438, 0, 0], ["Sr", "3g", 0.5782, 0, 0.5], ["Bi", "1b", 0, 0, 0.5], ["Sb", "2c", "1/3", "2/3", 0]], "relaxed_in": "r²SCAN+rVV10", "starting_structure": "a calculated one from the Open Quantum Materials Database"}, "ground_state": {"method": "r²SCAN+rVV10", "program": "dft", "energy_above_hull_meV_per_atom": 0, "magnetic_order": "none"}, "run_times": {"this_property": ["r²SCAN+rVV10 single point with band energies (9 atoms, 45 k-points, bands at 25 k-points): 22 s on 4 vCPUs (Intel Xeon).", "r²SCAN+rVV10 single point with band energies, 5 runs (9 atoms, 45 k-points): from 11 s (bands at 320 k-points) to 25 s (bands at 66 k-points) on 16 vCPUs, summing to 82 s.", "BoltzTraP2, band interpolation and Boltzmann transport (9 atoms, 6 bands, 211 irreducible k-points): 10 s on 4 vCPUs (Intel Xeon).", "Together these used 24 vCPU-minutes."]}}